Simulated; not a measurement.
{"subject": "A step of wet etching: the Ge–Ge bond of GeH₂(GeH₃)–GeH₃, attacked in water by HF, with 6 further water molecules", "context": "The cluster is a free molecule that stands for one site of germanium, with no lattice to hold it. The etchant is met in dilute HF. Clusters and etchants are crossed systematically, so this needn't be a workable etch, and one step's rate isn't a film's etch rate.", "cluster_smiles": "[GeH3][GeH2:1][GeH3:2]", "etchant_smiles": "[FH:3]", "numbered_atoms": "1 is the centre, 2 leaves it, and 3 or an atom like it attacks. Protons on N, O, S and halogens are free to move, so the names are of the starting forms.", "total_charge": 0, "method": {"search": "A learned potential (OrbMol-v2), with a correction for the solvent that we fitted to DFT, searched at random for the complexes, intermediates and saddles, with protons passing directly or by way of the other molecules. It kept only paths on which the named etchant breaks the named bond, though a water may bind the centre too, and which leave the cluster's other bonds whole. So an attack by another of the molecules, on another bond or on a capping group may be faster. Most of that search ran on a quicker network that we taught to copy the potential, which then refined the lowest. All structures are closed shells, so no path by way of radicals, or of the solid's own electrons and holes, was searched.", "structures_and_vibrations": "B3LYP-D4 in PySCF, in a C-PCM continuum of water with SMD's radii (but at least 2 Å for metals), then converged the lowest candidates, followed each saddle downhill to both its ends by relaxations in short steps, and gave the vibrations, by differences of its forces. Its basis is def2-SVP on H to F, and def2-TZVP on heavier atoms without the main groups' f functions, with diffuse functions on N, chalcogens and halogens. Every structure, vibration and energy here is from DFT or beyond. ", "energies": "Final energies are single points by PySCF, in the def2-TZVPD basis with density fitting, in SMD's continuum of water at 25 °C, with SMD18's radii for Br and I and at least 2 Å for each metal. Elements past Kr have def2's scalar-relativistic core potentials, and there is no other relativity, no spin–orbit coupling and no counterpoise correction. The second continuum is C-PCM, with 1.2 times the van der Waals radii (1.32 Å for H, and at least 2.4 Å for metals) and no surface tensions. The values in a vacuum are on the same structures. There most ions with two or more negative charges don't bind their last electrons, which only the basis holds in. CCSD(T) is a composite estimate of its basis limit in a vacuum, with ωB97M-V's solvation energy added: Hartree–Fock in quadruple zeta, MP2's correlation extrapolated from triple and quadruple zeta (both by PySCF), and Psi4's DLPNO-CCSD(T) less its local MP2 in triple zeta, with its normal cut-offs, but for a tight one on pairs and looser ones on triples. The bases are jun-cc-pV(n+d)Z for H, B to F and Al to Cl, cc-pwCVnZ for the d block, and aug-cc-pwCVnZ less its highest diffuse shell for the heavier p block, with core potentials from Cu on. The d block's outer cores and the heavier p block's d shells are correlated, and other cores are frozen. On 14 small reactions of ours, the local approximation was 0.014 eV (0.6% of their mean size) from canonical CCSD(T) on average, and at most 0.04 eV (3%), and bound every complex a little too weakly.", "charges_and_bond_orders": "Charges, Wiberg's bond orders (both in intrinsic atomic orbitals) and frontier levels are ωB97M-V's in SMD. Atoms are numbered by their lines in that point's own structure, and angles are in degrees.", "free_energies": "A free energy adds to each method's energy the zero-point and thermal terms of a rigid rotor and harmonic oscillator, with Grimme's free-rotor entropy for soft modes, at 1 mol/L. Each state is the lowest arrangement that was found for it, with no symmetry number or entropy of conformers, so values are for one bond. Changes of conformer and of hydrogen bonds, the moves of protons away from an intermediate's centre or within the reactants' and products' complexes, and a metal's uptake of water are all taken to be fast.", "barriers_and_rates": "The barrier is the largest rise in free energy along the path, from the separate reactants, their complex, or any intermediate that is reached before that rise's top. B3LYP-D4, with estimated thermal terms, judges which minima off the path are so reached. But where such a minimum seemed deep enough to raise the barrier, and its way in lay within about 30 kJ/mol of that top, ωB97M-V at 25 °C settles it for all methods. Every method's barrier is along the path that is lowest by ωB97M-V, which needn't be its own lowest. Rates are Eyring's, with no tunnelling or recrossing. The continuum is that of pure water at 25 °C at every temperature, which is a rough stand-in for a hot or concentrated bath, and its own entropy is counted in the energy. Bringing molecules together costs a gas's entropy here, so a barrier from the separate reactants probably grows too fast with temperature, by roughly 15 kJ/mol in 100 K, and these rates give no reliable activation energy."}, "known_errors": "These calculations missed their check against measurements, in every method. On 31 measured rates of molecules in water, ωB97M-V's barriers are 13 kJ/mol (17%) off on average, which is over a hundredfold in rate. It orders 49 of 53 clearly different pairs of molecules' rates rightly, but its differences are about as far off as the measured ones are large. Against 19 etch rates of Si, Ge and their compounds, each taken as one site's barrier, it's 27 kJ/mol (30%) off, and orders only 16 of 21 clear pairs rightly, so it doesn't predict selectivities. Its 22 activation energies are 30 kJ/mol (51%) too low on average. No molecule tested an oxidation, fluoride's attack on Si, or any bond of Si or Ge but Si–O, and nothing tested HfO₂, ZrO₂, a low-k film or any III–V compound but AlN. For bonds of Ge, ωB97M-V rightly makes SiGe slower than Si in TMAH, but with a barrier 40 kJ/mol (46%) too high. That of Ge in H₂O₂ is 57 (83%) too high, which wrongly makes it slower than Si there, though it really etches far faster. In our own tests, three new searches in place of the one, with an earlier and less thorough way of following them up, moved 102 barriers by 4 kJ/mol (6%) on average, 13 of them by over 10, and by at most 26. Converging and vibrating the structures again in a triple-zeta basis on every atom moved 21 smaller cases' barriers by 1.2 kJ/mol (1.4%) on average, and by at most 4. The forces leave out the grid's response. Adding it, on a finer grid, moved 34 structures' free energies by 0.3 kJ/mol on average (0.4% of a typical barrier), and by at most 3.", "separate_reactants": {"about": "The zero of every level is the cluster alone at 1 mol/L, and the etchant together with its waters at 1 mol/L, each in the continuum.", "cluster": {"centre": "Ge2", "centre's_charge": 0.15, "centre's_neighbours": [{"atoms": "Ge2–Ge3", "group": "GeH₃, which leaves", "length_ang": 2.437, "bond_order": 0.99, "charge": 0.28}, {"atoms": "Ge2–Ge1", "group": "GeH₃", "length_ang": 2.437, "bond_order": 0.99, "charge": 0.28, "angle_from_the_leaving_atom": 111}, {"atoms": "Ge2–H7", "group": "H", "length_ang": 1.546, "bond_order": 0.97, "charge": -0.08, "angle_from_the_leaving_atom": 110}, {"atoms": "Ge2–H8", "group": "H", "length_ang": 1.546, "bond_order": 0.97, "charge": -0.08, "angle_from_the_leaving_atom": 110}], "highest_filled_eV": -9.348, "lowest_empty_eV": 1.337}, "etchant_with_its_waters": {"molecules": "HF + 6 H₂O", "highest_filled_eV": -11.589}}, "mechanism": "direct: no adduct of the new group was found to lie on the path", "lowest_path_found": [{"point": "the reactants' complex", "molecules": "Ge₃H₈ + HF + 6 H₂O", "free_energy_at_25_C_kJ_per_mol": {"ωB97M-V": 21.9, "PBE0-D3(BJ)": 23.3, "r²SCAN-D4": 23.8, "LC-ωPBE-D3(BJ)": 20.6, "ωB97M-V in C-PCM": 43.6}, "energy_without_thermal_terms_by_ωB97M-V_kJ_per_mol": -35.0, "centre": "Ge2", "centre's_charge": 0.13, "centre's_neighbours": [{"atoms": "Ge2–Ge3", "group": "GeH₃, which leaves", "length_ang": 2.433, "bond_order": 1.0, "charge": 0.27}, {"atoms": "Ge2–Ge1", "group": "GeH₃", "length_ang": 2.435, "bond_order": 0.99, "charge": 0.27, "angle_from_the_leaving_atom": 112}, {"atoms": "Ge2–H14", "group": "H", "length_ang": 1.536, "bond_order": 0.96, "charge": -0.08, "angle_from_the_leaving_atom": 109}, {"atoms": "Ge2–H15", "group": "H", "length_ang": 1.546, "bond_order": 0.96, "charge": -0.07, "angle_from_the_leaving_atom": 110}], "imaginary_modes_counted_as_real_per_cm": ["9i"]}, {"point": "saddle 1", "what": "Between the two ends of its descents, Ge2–F4 forms, Ge2–Ge3 breaks and H23 moves from O6 to Ge3.", "unstable_mode_per_cm": "925i", "that_mode_mostly_changes": ["O6–H23", "Ge3–H23"], "free_energy_at_25_C_kJ_per_mol": {"ωB97M-V": 154.5, "PBE0-D3(BJ)": 163.4, "r²SCAN-D4": 152.4, "LC-ωPBE-D3(BJ)": 168.4, "ωB97M-V in C-PCM": 166.7}, "energy_without_thermal_terms_by_ωB97M-V_kJ_per_mol": 110.4, "centre": "Ge2", "centre's_charge": 0.69, "centre's_neighbours": [{"atoms": "Ge2–Ge3", "group": "GeH₃, which leaves", "length_ang": 3.475, "bond_order": 0.07, "charge": -0.18}, {"atoms": "Ge2–Ge1", "group": "GeH₃", "length_ang": 2.438, "bond_order": 0.97, "charge": 0.27, "angle_from_the_leaving_atom": 83}, {"atoms": "Ge2–F4", "group": "F", "length_ang": 1.852, "bond_order": 0.54, "charge": -0.6, "hydrogen_bonds_accepted": 1, "angle_from_the_leaving_atom": 172}, {"atoms": "Ge2–H14", "group": "H", "length_ang": 1.538, "bond_order": 0.94, "charge": -0.08, "angle_from_the_leaving_atom": 71}, {"atoms": "Ge2–H15", "group": "H", "length_ang": 1.533, "bond_order": 0.94, "charge": -0.09, "angle_from_the_leaving_atom": 83}], "other_changing_bonds": [{"atoms": "Ge3–H23", "length_ang": 1.932, "bond_order": 0.46}, {"atoms": "O6–H23", "length_ang": 1.188, "bond_order": 0.44}], "other_imaginary_modes_counted_as_real_per_cm": ["3i"]}, {"point": "the products' complex", "molecules": "Ge₂H₅F + GeH₄ + 6 H₂O", "free_energy_at_25_C_kJ_per_mol": {"ωB97M-V": 36.9, "PBE0-D3(BJ)": 57.7, "r²SCAN-D4": 50.6, "LC-ωPBE-D3(BJ)": 46.8, "ωB97M-V in C-PCM": 59.8}, "energy_without_thermal_terms_by_ωB97M-V_kJ_per_mol": -15.8, "centre": "Ge2", "centre's_charge": 0.74, "centre's_neighbours": [{"atoms": "Ge2–Ge3", "group": "GeH₄, which leaves", "length_ang": 4.298, "bond_order": 0, "charge": 0.38}, {"atoms": "Ge2–Ge1", "group": "GeH₃", "length_ang": 2.436, "bond_order": 0.97, "charge": 0.28}, {"atoms": "Ge2–F4", "group": "F", "length_ang": 1.842, "bond_order": 0.55, "charge": -0.57, "hydrogen_bonds_accepted": 2}, {"atoms": "Ge2–H14", "group": "H", "length_ang": 1.536, "bond_order": 0.95, "charge": -0.08}, {"atoms": "Ge2–H15", "group": "H", "length_ang": 1.538, "bond_order": 0.95, "charge": -0.08}]}], "barrier": {"at_25_C_kJ_per_mol": {"ωB97M-V": 154.5, "PBE0-D3(BJ)": 163.4, "r²SCAN-D4": 152.4, "LC-ωPBE-D3(BJ)": 168.4, "ωB97M-V in C-PCM": 166.7}, "range_over_the_methods_kJ_per_mol": 16.0, "that_range_as_percent_of_ωB97M-V's_barrier": 10, "by_ωB97M-V_it_runs": "from the separate reactants to saddle 1", "its_parts_by_ωB97M-V_kJ_per_mol": {"energy_in_a_vacuum": 146.2, "the_continuum": -35.8, "zero_point_energy": -4.5, "thermal_enthalpy": 4.0, "minus_T_times_entropy": 44.6}, "the_same_rise_by_the_structures'_B3LYP-D4_kJ_per_mol": 166.5}, "rates": [{"celsius": 25, "barrier_by_ωB97M-V_kJ_per_mol": 154.5, "log10_of_the_rate_per_second_with_1_mol_per_L_of_etchant": {"ωB97M-V": -14.3, "PBE0-D3(BJ)": -15.8, "r²SCAN-D4": -13.9, "LC-ωPBE-D3(BJ)": -16.7, "ωB97M-V in C-PCM": -16.4}, "log10_of_the_dilute_rate_constant_from_the_separate_reactants_by_ωB97M-V_L_per_mol_s": -14.3}, {"celsius": 80, "barrier_by_ωB97M-V_kJ_per_mol": 163.3, "log10_of_the_rate_per_second_with_1_mol_per_L_of_etchant": {"ωB97M-V": -11.3, "PBE0-D3(BJ)": -12.6, "r²SCAN-D4": -11.0, "LC-ωPBE-D3(BJ)": -13.4, "ωB97M-V in C-PCM": -13.1}}], "another_path": {"mechanism": "direct: no adduct of the new group was found to lie on the path", "points": ["the reactants' complex", {"point": "held point 1", "what": "No lower saddle was found for this part, in which Ge2–F4 forms and Ge2–Ge3 breaks. In its place this is the structure relaxed with Ge2–Ge3 held apart, from which DFT falls to the bonded side when it's let go.", "force_left_on_that_bond_eV_per_ang": 0.1, "free_energy_at_25_C_kJ_per_mol": {"ωB97M-V": 157.0, "PBE0-D3(BJ)": 163.2, "r²SCAN-D4": 158.6, "LC-ωPBE-D3(BJ)": 175.7, "ωB97M-V in C-PCM": 178.8}, "energy_without_thermal_terms_by_ωB97M-V_kJ_per_mol": 99.6, "note": "By ωB97M-V, with the thermal terms, it lies under a neighbouring minimum, and so is no barrier from that side.", "centre": "Ge2", "centre's_charge": 0.72, "centre's_neighbours": [{"atoms": "Ge2–Ge3", "group": "GeH₃, which leaves", "length_ang": 3.997, "bond_order": 0.04, "charge": -0.38}, {"atoms": "Ge2–Ge1", "group": "GeH₃", "length_ang": 2.437, "bond_order": 0.97, "charge": 0.27, "angle_from_the_leaving_atom": 75}, {"atoms": "Ge2–F4", "group": "F", "length_ang": 1.841, "bond_order": 0.55, "charge": -0.59, "hydrogen_bonds_accepted": 1, "angle_from_the_leaving_atom": 171}, {"atoms": "Ge2–H14", "group": "H", "length_ang": 1.538, "bond_order": 0.95, "charge": -0.08, "angle_from_the_leaving_atom": 86}, {"atoms": "Ge2–H15", "group": "H", "length_ang": 1.529, "bond_order": 0.94, "charge": -0.09, "angle_from_the_leaving_atom": 72}]}, {"point": "intermediate 1", "what": "an intermediate with the bond broken and a new group on the centre", "molecules": "Ge₂H₅F + GeH₃⁻ + H₃O⁺ + 5 H₂O", "free_energy_at_25_C_kJ_per_mol": {"ωB97M-V": 157.1, "PBE0-D3(BJ)": 159.3, "r²SCAN-D4": 152.1, "LC-ωPBE-D3(BJ)": 177.9, "ωB97M-V in C-PCM": 173.5}, "energy_without_thermal_terms_by_ωB97M-V_kJ_per_mol": 95.7, "centre": "Ge2", "centre's_charge": 0.61, "centre's_neighbours": [{"atoms": "Ge2–Ge3", "group": "GeH₃, which leaves", "length_ang": 3.486, "bond_order": 0.11, "charge": -0.26}, {"atoms": "Ge2–Ge1", "group": "GeH₃", "length_ang": 2.431, "bond_order": 0.97, "charge": 0.28, "angle_from_the_leaving_atom": 85}, {"atoms": "Ge2–F4", "group": "F", "length_ang": 1.951, "bond_order": 0.41, "charge": -0.61, "hydrogen_bonds_accepted": 2, "angle_from_the_leaving_atom": 164}, {"atoms": "Ge2–H14", "group": "H", "length_ang": 1.535, "bond_order": 0.94, "charge": -0.07, "angle_from_the_leaving_atom": 98}, {"atoms": "Ge2–H15", "group": "H", "length_ang": 1.53, "bond_order": 0.94, "charge": -0.09, "angle_from_the_leaving_atom": 72}]}, {"point": "saddle 2", "what": "Between the two ends of its descents, H23 moves from O6 to Ge3.", "unstable_mode_per_cm": "954i", "that_mode_mostly_changes": ["O6–H23", "Ge3–H23"], "free_energy_at_25_C_kJ_per_mol": {"ωB97M-V": 150.2, "PBE0-D3(BJ)": 155.1, "r²SCAN-D4": 148.3, "LC-ωPBE-D3(BJ)": 163.3, "ωB97M-V in C-PCM": 164.4}, "energy_without_thermal_terms_by_ωB97M-V_kJ_per_mol": 103.9, "note": "By ωB97M-V, with the thermal terms, it lies under a neighbouring minimum, and so is no barrier from that side.", "centre": "Ge2", "centre's_charge": 0.7, "centre's_neighbours": [{"atoms": "Ge2–Ge3", "group": "GeH₃, which leaves", "length_ang": 3.672, "bond_order": 0.04, "charge": -0.12}, {"atoms": "Ge2–Ge1", "group": "GeH₃", "length_ang": 2.436, "bond_order": 0.97, "charge": 0.27, "angle_from_the_leaving_atom": 82}, {"atoms": "Ge2–F4", "group": "F", "length_ang": 1.852, "bond_order": 0.53, "charge": -0.6, "hydrogen_bonds_accepted": 1, "angle_from_the_leaving_atom": 159}, {"atoms": "Ge2–H14", "group": "H", "length_ang": 1.537, "bond_order": 0.94, "charge": -0.08, "angle_from_the_leaving_atom": 95}, {"atoms": "Ge2–H15", "group": "H", "length_ang": 1.531, "bond_order": 0.94, "charge": -0.09, "angle_from_the_leaving_atom": 61}], "other_changing_bonds": [{"atoms": "Ge3–H23", "length_ang": 1.903, "bond_order": 0.49}, {"atoms": "O6–H23", "length_ang": 1.199, "bond_order": 0.43}]}, "the products' complex"], "barrier_at_25_C_kJ_per_mol": {"ωB97M-V": 157.1, "PBE0-D3(BJ)": 163.2, "r²SCAN-D4": 158.6, "LC-ωPBE-D3(BJ)": 177.9, "ωB97M-V in C-PCM": 178.8}}, "net_reaction": {"about": "That bond's reaction with the neutral reagent, between separate molecules in the continuum with no explicit water, each at 1 mol/L but for water, which is pure. Against eight measured equilibria, ωB97M-V's net reactions are 28 kJ/mol (109%) too favourable for the four in which HF replaces a borate's OH, and 6 (47%) off on average for the rest. Against the NBS tables (Wagman et al., J. Phys. Chem. Ref. Data 11, Suppl. 2, 1982), ωB97M-V in SMD hydrates a lone HF 14 kJ/mol (43%) too weakly, and a water 4 kJ/mol (16%) too strongly, which by itself makes the side with HF too high.", "smiles": "F + [GeH3][GeH2][GeH3] >> [F][GeH2][GeH3] + [GeH4]", "free_energy_at_25_C_kJ_per_mol": {"ωB97M-V": -25.9, "PBE0-D3(BJ)": -11.1, "r²SCAN-D4": -23.6, "LC-ωPBE-D3(BJ)": -20.6, "CCSD(T)": -14.6, "ωB97M-V in C-PCM": -20.6}, "energy_without_thermal_terms_by_ωB97M-V_kJ_per_mol": -13.9}, "other_saddles_or_held_points": {"about": "These are the structures' own B3LYP-D4 energies, with no thermal terms, above the reactants' complex. None is on the paths above.", "list": [{"between": ["the reactants' complex", "an intermediate with the bond broken and a new group on the centre"], "is_a_saddle": true, "energy_kJ_per_mol": 150.5, "changing_bonds_ang": ["Ge–Ge 3.94", "Ge–F 1.86", "Ge–O 3.46"]}, {"between": ["intermediate 1", "an intermediate with the bond broken and a new group on the centre"], "is_a_saddle": false, "energy_kJ_per_mol": 237.7, "changing_bonds_ang": ["Ge–O 3.46"]}]}, "starts_in_the_search": 9300, "series": ["Ge–GeH₃, with H or GeH₃ on the centre, in which what changes is the number of GeH₃ groups on the centre", "Ge(GeH₃)–GeH₃, with H or OH on the centre, in which what changes is the number of OH groups on the centre", "Ge(GeH₃)–GeH₃, with H or F on the centre, in which what changes is the number of F groups on the centre", "MH₂ with two M′H₃ groups, one of which leaves, in which what changes is the elements M and M′", "GeH₂(GeH₃)–GeH₃ with each etchant"], "structures_ang": {"the separate cluster": ["Ge 0.078 -1.775 1.013", "Ge -0.942 0.286 0.205", "Ge 0.616 1.564 -1.163", "H 1.325 -1.458 1.865", "H -0.905 -2.591 1.881", "H 0.518 -2.656 -0.175", "H -2.202 -0.053 -0.624", "H -1.400 1.145 1.406", "H -0.028 2.865 -1.689", "H 1.074 0.728 -2.376", "H 1.867 1.945 -0.344"], "the reactants' complex": ["Ge 3.147 1.320 0.008", "Ge 0.875 1.218 -0.863", "Ge 0.781 0.093 -3.018", "F -0.597 -2.813 -0.780", "O 1.063 -0.700 2.653", "O -2.400 -1.561 0.114", "O 1.728 -2.252 0.487", "O -2.915 0.676 -1.299", "O -1.594 -0.271 2.354", "O -2.375 2.051 1.024", "H 3.142 1.631 1.521", "H 3.862 -0.033 -0.194", "H 3.974 2.408 -0.708", "H -0.011 0.456 0.133", "H 0.302 2.648 -0.994", "H 1.529 0.903 -4.098", "H 1.436 -1.301 -2.926", "H -0.679 -0.092 -3.486", "H -0.619 -0.411 2.500", "H 1.328 -1.239 1.864", "H 1.546 0.135 2.553", "H -2.608 -0.786 -0.479", "H -1.407 -2.238 -0.382", "H 0.903 -2.441 -0.014", "H 2.278 -1.735 -0.122", "H -2.704 1.270 -0.536", "H -2.195 0.811 -1.935", "H -2.026 -0.488 3.194", "H -2.115 -1.148 0.973", "H -1.591 2.607 0.901", "H -2.057 1.283 1.555"], "saddle 1": ["Ge -3.078 0.294 -0.206", "Ge -1.117 1.544 -0.939", "Ge -0.933 -0.947 -3.356", "F -1.211 3.046 0.140", "O 2.784 -1.471 -0.669", "O 0.131 -1.852 -0.584", "O 2.356 -0.899 2.078", "O 2.339 1.795 2.580", "O -0.425 1.815 2.527", "O -0.432 -0.791 1.789", "H -3.403 0.728 1.236", "H -2.843 -1.220 -0.259", "H -4.257 0.665 -1.125", "H -1.176 2.185 -2.336", "H 0.287 1.044 -0.582", "H -2.356 -0.362 -3.692", "H -1.000 -2.283 -4.192", "H -0.051 -0.074 -4.327", "H -0.721 2.390 1.796", "H 3.062 -0.736 -1.241", "H 3.319 -2.231 -0.950", "H 1.121 -1.723 -0.646", "H -0.325 -1.379 -1.573", "H 2.624 -1.095 1.156", "H 1.377 -0.985 2.061", "H 2.438 0.834 2.360", "H 2.727 2.268 1.828", "H 0.558 1.910 2.545", "H -0.528 0.171 2.030", "H -0.167 -1.374 0.247", "H -1.099 -1.268 2.305"], "the products' complex": ["Ge 1.067 -1.942 1.516", "Ge 0.301 -2.882 -0.597", "Ge -3.009 -1.767 1.907", "F 0.059 -1.428 -1.701", "O 2.958 1.350 0.296", "O 0.410 2.537 -2.334", "O 2.131 0.437 -2.172", "O -1.433 1.767 1.171", "O -1.601 0.840 -1.407", "O 0.868 3.117 0.380", "H 0.896 -3.005 2.614", "H 0.227 -0.699 1.842", "H 2.552 -1.563 1.384", "H -1.095 -3.521 -0.624", "H 1.323 -3.701 -1.404", "H -2.143 -3.005 2.192", "H -2.621 -0.638 2.878", "H -4.494 -2.122 2.106", "H -2.780 -1.303 0.461", "H 2.206 1.983 0.430", "H 2.857 0.681 0.990", "H 0.455 3.045 -3.158", "H 1.088 1.815 -2.410", "H 1.479 -0.271 -2.014", "H 2.471 0.676 -1.275", "H -1.302 1.016 1.771", "H -1.545 1.359 0.276", "H -1.122 -0.008 -1.475", "H -0.989 1.490 -1.822", "H 0.705 3.081 -0.588", "H 0.083 2.661 0.764"], "held point 1": ["Ge -2.402 1.729 -1.220", "Ge -0.267 2.035 -0.087", "Ge 0.603 -0.171 -3.304", "F -0.707 2.802 1.528", "O -0.793 0.608 3.264", "O -0.360 -2.038 -0.262", "O 1.709 -0.302 2.962", "O 2.988 0.188 -0.946", "O -2.196 -1.077 1.613", "O 1.996 -1.473 0.731", "H -2.231 1.986 -2.725", "H -2.926 0.301 -0.995", "H -3.401 2.743 -0.630", "H 0.678 3.093 -0.681", "H 0.474 0.781 0.377", "H -0.269 0.572 -4.415", "H 1.090 -1.353 -4.265", "H -0.646 -1.009 -2.727", "H -0.797 1.463 2.792", "H 0.775 0.030 3.103", "H -1.324 0.008 2.682", "H -0.484 -2.988 -0.426", "H -0.447 -1.614 -1.145", "H 1.894 -0.896 3.706", "H 1.861 -0.999 1.647", "H 2.426 -0.807 0.072", "H 3.792 -0.150 -1.373", "H -2.852 -0.565 1.115", "H -1.575 -1.411 0.928", "H 1.085 -1.711 0.356", "H 2.305 0.227 -1.675"], "intermediate 1": ["Ge -2.087 1.898 -1.157", "Ge 0.302 1.541 -0.881", "Ge -0.030 -0.688 -3.541", "F 0.467 2.329 0.896", "O -0.788 0.464 2.507", "O -0.626 -2.489 -0.736", "O 1.447 -0.706 2.676", "O 2.758 1.413 1.987", "O -2.322 -1.147 0.974", "O 1.630 -2.453 0.804", "H -2.307 2.994 -2.216", "H -2.749 0.593 -1.630", "H -2.708 2.339 0.181", "H 1.307 2.499 -1.537", "H 0.865 0.185 -0.450", "H -0.966 0.035 -4.618", "H 0.200 0.729 -2.732", "H 1.315 -0.477 -4.383", "H -0.486 1.228 1.971", "H 0.487 -0.291 2.637", "H -1.379 -0.069 1.911", "H -0.484 -2.052 -1.619", "H -0.926 -3.388 -0.946", "H 2.058 0.078 2.444", "H 0.828 -2.467 0.220", "H 1.520 -1.395 1.916", "H 1.982 1.893 1.614", "H -2.993 -0.693 0.443", "H -1.750 -1.614 0.318", "H 2.371 -2.241 0.215", "H 3.066 1.952 2.733"], "saddle 2": ["Ge -3.056 1.579 0.467", "Ge -0.719 2.015 -0.066", "Ge -1.345 -0.615 -2.552", "F -0.082 2.818 1.477", "O 2.277 -1.476 -0.356", "O -0.265 -2.245 -0.151", "O 2.885 -0.140 1.990", "O 2.247 0.229 -2.471", "O 0.486 0.616 3.097", "O -1.154 -1.324 2.143", "H -3.959 2.353 -0.509", "H -3.326 2.051 1.909", "H -3.346 0.073 0.355", "H -0.427 3.110 -1.104", "H 0.245 0.829 -0.162", "H -2.607 -0.857 -3.464", "H -0.260 -0.382 -3.688", "H -1.599 0.919 -2.206", "H 0.286 1.461 2.649", "H 2.313 -0.872 -1.145", "H 2.888 -2.203 -0.552", "H 0.706 -1.992 -0.201", "H -0.765 -1.656 -1.069", "H 2.702 -0.636 1.157", "H 3.384 -0.758 2.546", "H 2.963 0.103 -3.112", "H 1.430 0.051 -2.973", "H 1.362 0.344 2.726", "H -2.047 -0.958 2.056", "H -0.622 -1.857 0.715", "H -0.593 -0.579 2.492"]}, "run_times": ["search by a learned potential (OrbMol-v2) plus a model of solvation (31 atoms): 975 s on 32 vCPUs (AMD EPYC).", "convergence of saddles, with the descents to their ends, by B3LYP-D4 in C-PCM water, in PySCF, 5 runs (31 atoms): 706 to 3,342 s each on 16 vCPUs (AMD EPYC, Intel Xeon).", "relaxation of the lowest candidates by B3LYP-D4 in C-PCM water, in PySCF, 3 runs (31 atoms): 865 to 929 s each on 16 vCPUs (AMD EPYC, Intel Xeon).", "vibrations by B3LYP-D4 in C-PCM water, in PySCF, 6 runs (31 atoms): 752 to 1,065 s each on 32 vCPUs (AMD EPYC, Intel Xeon).", "def2-TZVPD single points in PySCF, in four functionals in SMD water, and in ωB97M-V also in C-PCM and a vacuum, 7 runs (31 atoms): 638 to 901 s each on 8 vCPUs (AMD EPYC).", "search by a learned potential (OrbMol-v2) plus a model of solvation, 2 runs (11 to 20 atoms): 83 to 680 s each on 16 vCPUs (AMD EPYC, Intel Xeon).", "relaxation of the lowest candidates by B3LYP-D4 in C-PCM water, in PySCF, 5 runs (2 to 20 atoms): 12 to 271 s each on 4 vCPUs (AMD EPYC, Intel Xeon).", "vibrations by B3LYP-D4 in C-PCM water, in PySCF, 4 runs (2 to 11 atoms): 7 to 227 s each on 4 vCPUs (AMD EPYC).", "vibrations by B3LYP-D4 in C-PCM water, in PySCF (20 atoms): 299 s on 16 vCPUs (Intel Xeon).", "search by a learned potential (OrbMol-v2) plus a model of solvation, 3 runs (2 to 8 atoms): 11 to 151 s each on 4 vCPUs (AMD EPYC).", "def2-TZVPD single points in PySCF, in four functionals in SMD water, and in ωB97M-V also in C-PCM and a vacuum, 5 runs (2 to 20 atoms): 11 to 288 s each on 4 vCPUs (AMD EPYC)."]}